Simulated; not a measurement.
{"material": "a (110) superlattice of perovskite BaTiO₃ and BaZrO₃, with 2 and 2 planes of cations in turn, stress-free", "wanted": "its permittivity, soft modes and gap, as a capacitor's dielectric", "series": ["a (hkl) superlattice of perovskite BaTiO₃ and BaZrO₃, with 2 and 2 planes of cations in turn, stress-free: the layers' plane changes", "a (110) superlattice of perovskite BaTiO₃ and BaZrO₃, stress-free: the number of planes of each changes", "a (110) superlattice of perovskite BaTiO₃ and another oxide, with 2 and 2 planes of cations in turn, stress-free: that oxide changes"], "method": "Plane-wave PAW DFT in VASP 6.6.1 (a patched build, r10), at 0 K and without spin, in a neutral periodic cell, Ba₈Ti₄Zr₄O₂₄. It has a cutoff of 600 eV, mostly the GW potentials, a correction for Pulay stress, and 8 k-points, moved a quarter of a step off Γ. The learned potential PET-MAD searched for distortions from 34 shaken starts, and PBEsol relaxed its lowest 2 minima and went on from the lowest. Each functional relaxed the atoms and the lattice itself, and went on downhill wherever a vibration at Γ was unstable, alone or with a strain, whose stiffness was taken from the learned potential. So only distortions with this cell's period were tried. Force constants are by central differences: along all 117 directions in PBEsol, and along the soft and polar ones (21 in r²SCAN+rVV10 and 24 in the LDA) in the others, with PBEsol's between the rest. Optical permittivities and Born charges are by perturbation theory, which VASP doesn't have for meta-GGAs. So each permittivity that is labelled r²SCAN+rVV10 has that functional's structure and forces, but PBEsol's optical part and Born charges on that structure. For fields of 1 MV/cm, the atoms are relaxed at fixed strain under the field's forces on their zero-field Born charges, with the symmetry that the field leaves. Gaps are on a finer mesh through Γ. A hybrid's is for the r²SCAN+rVV10 structure, as PBEsol's gap there plus the hybrid's change from it on a coarse mesh. The dielectric-dependent hybrid is PBE0 with its share of exact exchange set to 1 over PBEsol's mean optical permittivity there.", "definitions": "Permittivities are relative and at fixed strain, for one domain with classical ions at 0 K, and have no part from moving walls, hopping defects or carriers. a, b and c are the conventional axes of the ideal perovskite structure, as this cell deforms them. Where it shears them, values along a, b and c are along the three perpendicular directions that lie nearest to them. A mean is a third of the trace. A numerical range is for every force constant being 0.1 eV/Å² stiffer or softer, and a permittivity is given as over a value where a direction that carries a dipole is too flat to resolve. The permittivity between two fields is the change in electric displacement over the change in field, each applied to the relaxed cell. An axis's soft mode is the lowest transverse vibration that gives at least a tenth of the ions' permittivity along it, or else the one that gives most. Where several give about a tenth, a slight change in the forces can change which that is. A negative frequency is an imaginary one. A polar distortion is one that allows a polarisation which the ions on their ideal sites wouldn't, and may be only a dopant's off-centring. Shifts are from the nearest ideal sites, less the anions' mean shift. Their polarisation has no part from the electrons, and includes that of the atoms that move around a dopant or vacancy, which isn't ferroelectricity. Space groups hold within 0.012 Å, and coordinations are Hoppe's effective ones. A cell's framework is the bonds of the cations on Ti's sites, up to 1.3 times each one's mean length. The cell counts as its phase while it keeps most of the ideal framework's bonds, gains few others, and keeps roughly its shape, so it may be tilted, distorted, or rebuilt around a dopant.", "known_errors": ["Against measurements, where the first method is judged by marks that were set beforehand. In these checks alone, a cell with any polar distortion counts as having a 1/ε of 0, since none of the measured crystals is ferroelectric.", "1/ε of titanates and KTaO₃ at room temperature, in r²SCAN+rVV10, PBEsol and the LDA: 5 values are off by a mean 46%, 61% and 32%, or with signs −43%, −61% and −12% (mark 20%). That misses. Scored again afterwards, with each polar cell's own permittivity: 5 values are off by a mean 36%, 42% and 32%, or with signs −33%, −41% and −12%.", "1/ε of rutile, titanates and BaZrO₃ under 50 K, in r²SCAN+rVV10, PBEsol and the LDA: 6 values are off by a mean 32%, 49% and 31%, or with signs −27%, −49% and −2.7% (mark 20%). That misses.", "1/ε between undoped oxides or their axes, in r²SCAN+rVV10, PBEsol and the LDA: 20 changes are off by 23%, 24% and 26% of their mean size (mark 50%); the sign is right in 20, 20 and 20 of 20 (mark 80%). That passes. Scored again afterwards, with each polar cell's own permittivity: 20 changes are off by 24%, 26% and 26% of their mean size; the sign is right in 20, 19 and 20 of 20.", "Whether a crystal, alloy or strained film is ferroelectric when cold, in r²SCAN+rVV10, PBEsol and the LDA: it's right in 17, 15 and 17 of 19 (mark 80%). That passes.", "SrTiO₃'s permittivity between ±1 MV/cm at room temperature, from a fit that is probably extrapolated, and which of two directions in rutile a field lowers more, in r²SCAN+rVV10, PBEsol and the LDA: 1 value is off by 39%, 54% and 17%, or with signs 39%, 54% and 17% (mark 30%); the sign is right in 1, 1 and 1 of 1 (mark 100%). That misses.", "Undoped oxides' soft modes at room temperature, in r²SCAN+rVV10, PBEsol and the LDA: 11 values are off by a mean 17%, 27% and 15%, or with signs −14%, −27% and −9% (mark 15%). That misses.", "Undoped oxides' lattice constants at room temperature, in r²SCAN+rVV10, PBEsol and the LDA: 12 values are off by a mean 0.2%, 0.3% and 1.2%, or with signs −0.2%, −0.3% and −1.2% (mark 0.5%). That passes.", "Undoped oxides' optical permittivity, which for the first method is PBEsol's on its structure, in r²SCAN+rVV10, PBEsol and the LDA: 7 values are off by a mean 15%, 16% and 15%, or with signs 15%, 16% and 15% (mark 10%). That misses.", "Undoped oxides' gaps, mostly optical ones, in HSE06, the dielectric-dependent hybrid, r²SCAN+rVV10, PBEsol and the LDA: 18 values are off by a mean 8%, 6%, 29%, 42% and 40%, or with signs −2.6%, 3.0%, −29%, −42% and −40% (mark 10%); 11 changes are off by 38%, 20%, 38%, 48% and 43% of their mean size (mark 50%); the sign is right in 10, 11, 10, 9 and 10 of 11 (mark 80%). That passes.", "No superlattice has a check against measurements.", "A ferroelectric cell's permittivity is that of one frozen domain. So a dopant or strain that makes it more polar can lower it here, and yet raise it at room temperature, by bringing the Curie point nearer. No such permittivity has a check against measurements.", "A finer k-mesh moved a soft mode's force constant by up to 0.1 eV/Å² in rutile, anatase and SrTiO₃, which is about 3% of a permittivity of 100, and 30% of one of 1,000. Equivalent axes can differ by as much. Four cases were repeated whole on finer meshes, which moved their gaps by under 1%.", "In the first 63 repeats in Quantum ESPRESSO, with other potentials, PBEsol's 1/ε differed by a median 3%. Soft crystals differed more: KTaO₃'s permittivity was about 330 here and 2,500 there, and BaO's 109 and 75.", "The learned potential slightly favours polar forms. Of the first 135 cells that were searched again from another seed, two ended lower, by 1 and 4 meV per formula unit. "], "doubts": ["Some of these results are doubtful; see the notes after them."], "static_permittivity_normal_to_the_layers": {"r²SCAN+rVV10": 74.7, "PBEsol": 89.8, "LDA": 75.4}, "static_permittivity_along_a_b_c": {"r²SCAN+rVV10": [84.4, 84.4, 28.4], "PBEsol": [99.1, 99.1, 32.8], "LDA": [81.5, 81.5, 31.7]}, "mean_static_permittivity": {"r²SCAN+rVV10": 65.7, "PBEsol": 77.0, "LDA": 64.9}, "principal_static_permittivities": {"r²SCAN+rVV10": [28.4, 74.7, 94.1], "PBEsol": [32.8, 89.8, 108], "LDA": [31.7, 75.4, 87.5]}, "optical_permittivity_along_a_b_c": {"PBEsol on the r²SCAN+rVV10 structure": [5.51, 5.51, 5.11], "PBEsol": [5.51, 5.51, 5.12], "LDA": [5.53, 5.53, 5.17]}, "normal to the layers": {"static_permittivity's_numerical_range": {"r²SCAN+rVV10": [72.0, 77.6], "PBEsol": [85.6, 94.5], "LDA": [72.5, 78.7]}, "permittivity_between_fields_of_±1_MV_per_cm": {"r²SCAN+rVV10": 73.1, "PBEsol": 85.8, "LDA": 74.3}, "polarisation_gained_in_each_field_uC_per_cm2": {"r²SCAN+rVV10": [6.38, 6.38], "PBEsol": [7.51, 7.51], "LDA": [6.49, 6.49]}, "energy_stored_in_each_field_J_per_cm3": {"r²SCAN+rVV10": [3.13, 3.13], "PBEsol": [3.65, 3.65], "LDA": [3.21, 3.21]}}, "soft_mode_along_a_b_c_per_cm": {"r²SCAN+rVV10": [104, 104, 138], "PBEsol": [94, 94, 126], "LDA": [100, 100, 132]}, "its_share_of_the_ions'_permittivity": {"r²SCAN+rVV10": [0.11, 0.11, 0.31], "PBEsol": [0.15, 0.15, 0.41], "LDA": [0.14, 0.14, 0.35]}, "the_cell's_lowest_and_highest_optical_vibration_per_cm": {"PBEsol": [76, 802]}, "gap_eV": {"r²SCAN+rVV10": 2.75, "PBEsol": 2.32, "LDA": 2.33, "HSE06": 3.87, "dielectric-dependent hybrid": 4.03}, "dielectric-dependent_hybrid's_share_of_exact_exchange": 0.186, "space_group": {"r²SCAN+rVV10": "Pma2, with a polar distortion", "PBEsol": "Pma2, with a polar distortion", "LDA": "Pma2, with a polar distortion"}, "a_b_c_A": {"r²SCAN+rVV10": [4.072, 4.072, 4.171], "PBEsol": [4.059, 4.059, 4.158], "LDA": [4.028, 4.028, 4.115]}, "angles_deg": {"r²SCAN+rVV10": [90.0, 90.0, 89.9], "PBEsol": [90.0, 90.0, 89.9], "LDA": [90.0, 90.0, 89.9]}, "volume_per_formula_unit_A3": {"r²SCAN+rVV10": 69.17, "PBEsol": 68.51, "LDA": 66.78}, "mean_polar_shift_of_Ti_along_a_b_c_A": {"r²SCAN+rVV10": [0.0, 0.0, -0.192], "PBEsol": [0.0, 0.0, -0.193], "LDA": [0.0, 0.0, -0.179]}, "polarisation_of_the_ions'_shifts_by_formal_charges_uC_per_cm2": {"r²SCAN+rVV10": 14.9, "PBEsol": 15.7, "LDA": 14.7}, "mean_angle_at_the_anions_that_join_octahedra_deg": {"r²SCAN+rVV10": 175.7, "PBEsol": 175.4, "LDA": 175.6}, "what_explains_them_in_r²SCAN+rVV10": {"by_element": {"Ba": {"mean_bond_A": 2.896, "shortest_bond_A": 2.766, "coordination": 11.8, "largest_shift_A": 0.12, "mean_PBEsol_born_charge_along_a_b_c_e": [2.74, 2.74, 2.82]}, "Ti": {"mean_bond_A": 1.945, "shortest_bond_A": 1.814, "coordination": 5.0, "largest_shift_A": 0.2, "mean_PBEsol_born_charge_along_a_b_c_e": [6.32, 6.32, 4.97]}, "Zr": {"mean_bond_A": 2.091, "shortest_bond_A": 2.074, "coordination": 6.0, "largest_shift_A": 0.07, "mean_PBEsol_born_charge_along_a_b_c_e": [6.55, 6.55, 6.12]}, "O": {"largest_shift_A": 0.12, "mean_PBEsol_born_charge_along_a_b_c_e": [-3.06, -3.06, -2.79]}}, "framework's_bonds": {"ideal": 48, "lost": 0, "new": 0}, "valence_edge": {"over_the_mean_potential_at_the_oxygen_cores_eV": 122.03, "elements'_shares": {"O": 0.99}}, "conduction_edge": {"over_the_mean_potential_at_the_oxygen_cores_eV": 124.78, "elements'_shares": {"Ti": 0.81, "Zr": 0.13}}}, "changes": {"from": "perovskite BaTiO₃, stress-free", "1000 over the mean static permittivity": {"r²SCAN+rVV10": -5.3, "PBEsol": -4.9, "LDA": 4.2, "methods_agree_on_the_sign": "no"}, "the gap, in eV": {"r²SCAN+rVV10": 0.0, "PBEsol": 0.0, "LDA": 0.2, "HSE06": 0.0, "dielectric-dependent hybrid": 0.15, "methods_agree_on_the_sign": "too close to tell"}}, "r²SCAN+rVV10_structure": {"cell_A": [[4.07, -4.07, 0.0], [0.0, 0.0, 8.343], [-8.148, -8.148, 0.0]], "fractional_positions": {"Ba": "0.5000 0.9927 0.7561; 0.5000 0.4927 0.7561; 0.0000 0.9974 0.5066; 0.0000 0.4974 0.5066; 0.5000 0.9974 0.2434; 0.5000 0.4974 0.2434; 0.0000 0.9927 0.9939; 0.0000 0.4927 0.9939", "Ti": "0.0000 0.2318 0.7544; 0.0000 0.7318 0.7544; 0.5000 0.2318 0.9956; 0.5000 0.7318 0.9956", "Zr": "0.5000 0.2492 0.5051; 0.5000 0.7492 0.5051; 0.0000 0.2492 0.2449; 0.0000 0.7492 0.2449", "O": "0.0000 0.0144 0.7544; 0.2500 0.2549 0.8750; 0.0000 0.5144 0.7544; 0.2500 0.7549 0.8750; 0.7500 0.2549 0.8750; 0.7500 0.7549 0.8750; 0.5000 0.0006 0.5064; 0.2380 0.2540 0.6334; 0.7620 0.2540 0.6334; 0.5000 0.5006 0.5064; 0.2380 0.7540 0.6334; 0.7620 0.7540 0.6334; 0.0000 0.0006 0.2436; 0.2500 0.2511 0.3750; 0.0000 0.5006 0.2436; 0.2500 0.7511 0.3750; 0.7500 0.2511 0.3750; 0.7500 0.7511 0.3750; 0.5000 0.0144 0.9956; 0.2620 0.2540 0.1166; 0.7380 0.2540 0.1166; 0.5000 0.5144 0.9956; 0.2620 0.7540 0.1166; 0.7380 0.7540 0.1166"}}, "notes_on_the_results": {"doubts": ["In r²SCAN+rVV10, PBEsol and the LDA the cell is polar, so its permittivity may be a frozen ferroelectric's, and far from that at room temperature."]}, "run_times": ["a search with the learned potential PET-MAD, 3 runs (20 to 40 atoms): 70 to 202 s each on 16 vCPUs (AMD EPYC, Intel Xeon).", "PBEsol relaxation in VASP, 3 runs (40 atoms): 405 to 494 s each on 32 vCPUs (AMD EPYC).", "PBEsol forces on displaced atoms in VASP, 3 runs (40 atoms): 1,425 to 2,009 s each on 32 vCPUs (AMD EPYC).", "r²SCAN+rVV10 relaxation in VASP (40 atoms): 1,631 s on 32 vCPUs (Intel Xeon).", "PBEsol permittivity and Born charges by perturbation theory in VASP, 2 runs (40 atoms): 1,976 to 2,347 s each on 32 vCPUs (AMD EPYC).", "r²SCAN+rVV10 forces on displaced atoms in VASP, 4 runs (40 atoms): 1,160 to 1,611 s each on 32 vCPUs (AMD EPYC, Intel Xeon).", "r²SCAN+rVV10 relaxation under constant forces in VASP (40 atoms): 1,657 s on 32 vCPUs (AMD EPYC).", "r²SCAN+rVV10 levels on a fine mesh in VASP (40 atoms): 515 s on 32 vCPUs (AMD EPYC).", "PBEsol relaxation under constant forces in VASP (40 atoms): 328 s on 32 vCPUs (AMD EPYC).", "PBEsol levels on a fine mesh in VASP, 2 runs (40 atoms): 361 to 447 s each on 32 vCPUs (AMD EPYC).", "LDA relaxation in VASP (40 atoms): 403 s on 32 vCPUs (Intel Xeon).", "LDA forces on displaced atoms in VASP, 2 runs (40 atoms): 383 to 1,416 s each on 32 vCPUs (AMD EPYC).", "LDA permittivity and Born charges by perturbation theory in VASP (40 atoms): 2,171 s on 32 vCPUs (AMD EPYC).", "LDA relaxation under constant forces in VASP (40 atoms): 675 s on 32 vCPUs (AMD EPYC).", "LDA levels on a fine mesh in VASP (40 atoms): 383 s on 32 vCPUs (AMD EPYC).", "HSE06 single point in VASP, 3 runs (20 to 40 atoms): 317 to 622 s each on 32 vCPUs (AMD EPYC, Intel Xeon).", "dielectric-dependent hybrid single point in VASP (40 atoms): 675 s on 32 vCPUs (AMD EPYC).", "PBEsol relaxation in VASP, 8 runs (20 atoms): 161 to 1,376 s each on 16 vCPUs (AMD EPYC, Intel Xeon).", "PBEsol forces on displaced atoms in VASP, 3 runs (20 atoms): 767 to 1,087 s each on 16 vCPUs (AMD EPYC).", "r²SCAN+rVV10 relaxation in VASP, 3 runs (20 atoms): 628 to 1,271 s each on 16 vCPUs (AMD EPYC, Intel Xeon).", "PBEsol permittivity and Born charges by perturbation theory in VASP, 2 runs (20 atoms): 784 to 1,120 s each on 16 vCPUs (AMD EPYC, Intel Xeon).", "r²SCAN+rVV10 forces on displaced atoms in VASP, 4 runs (20 atoms): 716 to 1,099 s each on 16 vCPUs (AMD EPYC).", "LDA relaxation in VASP, 2 runs (20 atoms): 174 to 296 s each on 16 vCPUs (AMD EPYC, Intel Xeon).", "LDA forces on displaced atoms in VASP, 2 runs (20 atoms): 508 to 547 s each on 16 vCPUs (AMD EPYC).", "PBEsol levels on a fine mesh in VASP, 2 runs (20 atoms): 147 to 291 s each on 16 vCPUs (AMD EPYC, Intel Xeon)."]}